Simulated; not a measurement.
{"series": "Permittivity and gap: perovskite SrHfO₃ with 1 Ga for Hf in 8 formula units, made neutral, in the lowest arrangement found, stress-free", "what_changes": "what makes it neutral", "about": "These values are gathered from the members' own records, and the series may have further members that aren't given here. A pair of members is compared in the methods that have both. The methods disagree on it if two put it in opposite orders, each by more than any stated margin, and it's otherwise too close to tell if one is within that margin. Signs are counted likewise. A percentage is null where the mean size is within the margin. Agreement between methods doesn't show that they're right.", "quantities": [{"quantity": "1000 over the mean static permittivity", "methods_and_checks": ["DFT in VASP at 0 K, in small ordered cells, from structures that the learned potential PET-MAD proposed. Each functional has its own relaxations. A ferroelectric cell's permittivity is that of one frozen domain. So a dopant or strain that makes it more polar can lower it here, and yet raise it at room temperature, by bringing the Curie point nearer. No such permittivity has a check against measurements. Of the checks against measurements that bear on such cells, r²SCAN+rVV10 passed 2 and missed 1, as the members' records say. It missed the check of changes with doping and alloying. A doped cell is one arrangement in one shape of cell, either of which can decide the sign of a change."], "members": [{"member": "1 F for O", "note": "By formal charges, its ions' shifts give a polarisation in µC/cm² of 1.2 in r²SCAN+rVV10, 1.2 in PBEsol and 1.3 in the LDA.", "r²SCAN+rVV10": 38.5, "PBEsol": 35.8, "LDA": 38.4}, {"member": "1 Nb for Hf", "note": "As the cell repeats, its added Nb and Ga atoms form endless rows of sites under 4 Å apart.", "r²SCAN+rVV10": 29.8, "PBEsol": 27.9, "LDA": 30.8}, {"member": "1 Ta for Hf", "note": "As the cell repeats, its added Ta and Ga atoms form endless rows of sites under 4 Å apart.", "r²SCAN+rVV10": 32.3, "PBEsol": 30.2, "LDA": 32.6}, {"member": "1 interstitial H", "note": "By formal charges, its ions' shifts give a polarisation in µC/cm² of 1.2 in r²SCAN+rVV10, 1.6 in PBEsol and 1.8 in the LDA.", "r²SCAN+rVV10": 37.6, "PBEsol": 34.7, "LDA": 37.2}], "agreement": {"margin": 0.5, "all methods": {"on_each_member's_sign": {"agree": 4, "disagree": 0}, "on_each_pair's_order": {"agree": 6, "disagree": 0}}, "PBEsol against r²SCAN+rVV10": {"on_each_member's_sign": {"agree": 4, "disagree": 0}, "on_each_pair's_order": {"agree": 6, "disagree": 0}, "mean_difference": -2.4, "mean_absolute_difference_as_percent_of_the_mean_size": 6.9, "mean_absolute_difference_in_changes_between_members_as_percent_of_their_mean_size": 11.5}, "LDA against r²SCAN+rVV10": {"on_each_member's_sign": {"agree": 4, "disagree": 0}, "on_each_pair's_order": {"agree": 6, "disagree": 0}, "mean_difference": 0.2, "mean_absolute_difference_as_percent_of_the_mean_size": 1.3, "mean_absolute_difference_in_changes_between_members_as_percent_of_their_mean_size": 14.6}}}, {"quantity": "the permittivity between fields of ±1 MV/cm along the most polarisable axis", "methods_and_checks": ["DFT in VASP at 0 K, in small ordered cells, from structures that the learned potential PET-MAD proposed. Each functional has its own relaxations. For such cells it has no check against measurements. A doped cell is one arrangement in one shape of cell, either of which can decide the sign of a change."], "members": [{"member": "1 F for O", "r²SCAN+rVV10": 27.6, "PBEsol": 30.5, "LDA": 28.4}, {"member": "1 Nb for Hf", "note": "As the cell repeats, its added Nb and Ga atoms form endless rows of sites under 4 Å apart.", "r²SCAN+rVV10": 34.4, "PBEsol": 37.5, "LDA": 33.8}, {"member": "1 Ta for Hf", "note": "As the cell repeats, its added Ta and Ga atoms form endless rows of sites under 4 Å apart.", "r²SCAN+rVV10": 32.5, "PBEsol": 35.5, "LDA": 32.5}, {"member": "1 interstitial H", "r²SCAN+rVV10": 28.8, "PBEsol": 31.7, "LDA": 29.6}], "agreement": {"margin": 1.0, "all methods": {"on_each_member's_sign": {"agree": 4, "disagree": 0}, "on_each_pair's_order": {"agree": 6, "disagree": 0}}, "PBEsol against r²SCAN+rVV10": {"on_each_member's_sign": {"agree": 4, "disagree": 0}, "on_each_pair's_order": {"agree": 6, "disagree": 0}, "mean_difference": 2.97, "mean_absolute_difference_as_percent_of_the_mean_size": 9.7, "mean_absolute_difference_in_changes_between_members_as_percent_of_their_mean_size": 2.9}, "LDA against r²SCAN+rVV10": {"on_each_member's_sign": {"agree": 4, "disagree": 0}, "on_each_pair's_order": {"agree": 6, "disagree": 0}, "mean_difference": 0.25, "mean_absolute_difference_as_percent_of_the_mean_size": 1.8, "mean_absolute_difference_in_changes_between_members_as_percent_of_their_mean_size": 20.7}}}, {"quantity": "the gap, in eV", "methods_and_checks": ["DFT in VASP at 0 K, in small ordered cells, from structures that the learned potential PET-MAD proposed. Each functional has its own relaxations, but for the hybrids and any G₀W₀, which are on the r²SCAN+rVV10 structures. Of the checks against measurements that bear on such cells, HSE06 passed 1 and missed none, as the members' records say. A doped cell is one arrangement in one shape of cell, either of which can decide the sign of a change."], "members": [{"member": "1 F for O", "r²SCAN+rVV10": 4.72, "PBEsol": 4.18, "LDA": 4.19, "HSE06": 5.81, "dielectric-dependent hybrid": 6.4}, {"member": "1 Nb for Hf", "note": "As the cell repeats, its added Nb and Ga atoms form endless rows of sites under 4 Å apart.", "r²SCAN+rVV10": 3.48, "PBEsol": 3.1, "LDA": 3.13, "HSE06": 4.55, "dielectric-dependent hybrid": 5.03}, {"member": "1 Ta for Hf", "note": "As the cell repeats, its added Ta and Ga atoms form endless rows of sites under 4 Å apart.", "r²SCAN+rVV10": 4.0, "PBEsol": 3.54, "LDA": 3.54, "HSE06": 5.06, "dielectric-dependent hybrid": 5.57}, {"member": "1 interstitial H", "r²SCAN+rVV10": 4.72, "PBEsol": 4.19, "LDA": 4.21, "HSE06": 5.82, "dielectric-dependent hybrid": 6.37}], "agreement": {"margin": 0.02, "all methods": {"on_each_member's_sign": {"agree": 4, "disagree": 0}, "on_each_pair's_order": {"agree": 5, "disagree": 0, "too_close_to_tell": 1}}, "PBEsol against r²SCAN+rVV10": {"on_each_member's_sign": {"agree": 4, "disagree": 0}, "on_each_pair's_order": {"agree": 5, "disagree": 0, "too_close_to_tell": 1}, "mean_difference": -0.477, "mean_absolute_difference_as_percent_of_the_mean_size": 11.3, "mean_absolute_difference_in_changes_between_members_as_percent_of_their_mean_size": 12.4}, "LDA against r²SCAN+rVV10": {"on_each_member's_sign": {"agree": 4, "disagree": 0}, "on_each_pair's_order": {"agree": 5, "disagree": 0, "too_close_to_tell": 1}, "mean_difference": -0.462, "mean_absolute_difference_as_percent_of_the_mean_size": 10.9, "mean_absolute_difference_in_changes_between_members_as_percent_of_their_mean_size": 13.3}, "HSE06 against r²SCAN+rVV10": {"on_each_member's_sign": {"agree": 4, "disagree": 0}, "on_each_pair's_order": {"agree": 5, "disagree": 0, "too_close_to_tell": 1}, "mean_difference": 1.08, "mean_absolute_difference_as_percent_of_the_mean_size": 25.5, "mean_absolute_difference_in_changes_between_members_as_percent_of_their_mean_size": 3.2}, "dielectric-dependent hybrid against r²SCAN+rVV10": {"on_each_member's_sign": {"agree": 4, "disagree": 0}, "on_each_pair's_order": {"agree": 5, "disagree": 0, "too_close_to_tell": 1}, "mean_difference": 1.61, "mean_absolute_difference_as_percent_of_the_mean_size": 38.1, "mean_absolute_difference_in_changes_between_members_as_percent_of_their_mean_size": 10.6}}}]}